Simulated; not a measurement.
{"formula": "MgGe2O5", "space_group": "C2/c", "property": "Seebeck coefficient against doping and temperature", "of": {"carriers": "electrons"}, "method": {"name": "Boltzmann equation at a constant relaxation time, on r²SCAN's bands with spin–orbit coupling", "program": "The DFT code and BoltzTraP2 26.3.1", "known_error": "In our only tests with gaps over 1 eV in r²SCAN, on three oxides and TiCoSb, whose gaps reach 2.2 eV, it fell short of all 14 measured coefficients, typically by a third."}, "notes": ["BoltzTraP2 interpolated the bands from 238 k-points that symmetry leaves distinct, and misses further points near the edges by about 1 meV.", "Each mass is that of one parabolic band with as many electrons and the same conductivity or Seebeck coefficient.", "The values without an axis are for grains of all orientations side by side. In so low a symmetry the axes are the conductivity's principal ones, which are found anew at each doping and temperature.", "While one sign of carrier conducts, the coefficient depends on how the relaxation time changes with energy, and not on its length. The second set of values has scattering in proportion to the density of states, which in doped crystals missed measurements by more, nearly always falling short, and sometimes had the wrong sign.", "The highest power factor is sought among the dopings of 10¹⁷ to 10²¹ per cm³ that give the coefficient the carriers' own sign, and leave the Fermi level within 0.5 eV of the gap.", "Doping only moves the Fermi level in the static crystal's bands, which is crude at 10²¹ per cm³. Phonon drag and polarons are left out, and whether the crystal can be so doped or so heated isn't calculated.", "The remaining notes are on the crystal's structure and ground state.", "The gap in r²SCAN is typically 20 to 30% too narrow, by our tests."], "caution": "Some of these results are doubtful; see the notes after them.", "values": {"net_doping_per_cm3": [1e+18, 1e+19, 1e+20, 1e+21], "seebeck_coefficient_microvolt_per_K": {"300 K": [-349, -164, -46, null], "600 K": [-439, -246, -89, null], "900 K": [-493, -297, -124, null]}, "seebeck_coefficient_with_scattering_by_density_of_states_microvolt_per_K": {"300 K": [-300, -125, -27, null], "600 K": [-389, -200, -56, null], "900 K": [-441, -248, -83, null]}, "seebeck_coefficient_by_axis_microvolt_per_K": {"best conducting": {"300 K": [-349, -164, -46, null], "600 K": [-439, -246, -89, null], "900 K": [-493, -297, -125, null]}, "second": {"300 K": [-349, -165, -46, null], "600 K": [-439, -246, -89, null], "900 K": [-493, -297, -125, null]}, "third": {"300 K": [-349, -164, -46, null], "600 K": [-439, -246, -89, null], "900 K": [-493, -297, -124, null]}}, "conductivity_over_relaxation_time_1e18_per_ohm_m_s": {"300 K": [0.085, 0.84, 7.8, null], "600 K": [0.083, 0.82, 7.7, null], "900 K": [0.08, 0.79, 7.5, null]}, "conductivity_over_relaxation_time_by_axis_1e18_per_ohm_m_s": {"best conducting": {"300 K": [0.086, 0.86, 7.9, null], "600 K": [0.084, 0.83, 7.8, null], "900 K": [0.081, 0.8, 7.6, null]}, "second": {"300 K": [0.086, 0.85, 7.9, null], "600 K": [0.083, 0.83, 7.8, null], "900 K": [0.081, 0.8, 7.6, null]}, "third": {"300 K": [0.083, 0.82, 7.6, null], "600 K": [0.08, 0.8, 7.5, null], "900 K": [0.078, 0.77, 7.3, null]}}, "fermi_level_above_the_conduction_band_bottom_eV": {"300 K": [-0.04, 0.04, 0.23, null], "600 K": [-0.13, 0.0, 0.22, null], "900 K": [-0.25, -0.06, 0.2, null]}, "conductivity_mass_in_electron_masses": {"300 K": [0.33, 0.33, 0.36, null], "600 K": [0.34, 0.34, 0.37, null], "900 K": [0.35, 0.36, 0.37, null]}, "seebeck_mass_in_electron_masses": {"300 K": [0.32, 0.32, 0.33, null], "600 K": [0.33, 0.33, 0.34, null], "900 K": [0.33, 0.33, 0.34, null]}, "highest_power_factor_over_relaxation_time_1e10_W_per_m_K2_s": {"300 K": 2.3, "600 K": 6.5, "900 K": 12}, "doping_at_that_power_factor_per_cm3": {"300 K": 2e+19, "600 K": 4e+19, "900 K": 9e+19}, "seebeck_coefficient_at_that_power_factor_microvolt_per_K": {"300 K": -130, "600 K": -135, "900 K": -134}, "gap_of_these_bands_eV": 3.29}, "structure": {"cell": {"a": 6.306, "b": 8.529, "c": 6.874, "beta": 113.87}, "sites": [["Mg", "4e", 0, 0.3217, 0.25], ["Ge", "4a", 0, 0, 0], ["Ge", "4e", 0, 0.6817, 0.25], ["O", "4e", 0, 0.0837, 0.25], ["O", "8f", 0.1262, 0.2007, 0.6181], ["O", "8f", 0.1867, 0.4492, 0.9331]], "relaxed_in": "r²SCAN", "starting_structure": "a guess, made by putting other elements into another crystal's structure, and relaxing or resizing it with learned potentials"}, "ground_state": {"method": "r²SCAN", "program": "dft", "energy_above_hull_meV_per_atom": 90, "magnetic_order": "none"}, "notes_on_the_results": {"notes": ["The bands have a gap of 3.29 eV, against a gap of 3.29 eV without spin–orbit coupling.", "Within 0.3 eV of their bottom, the conduction bands have minima at Γ (one valley).", "A null Seebeck coefficient at one doping is where the Fermi level would lie over 0.5 eV beyond the gap, which wasn't calculated.", "The remaining notes are on the crystal's structure and ground state.", "Another structure of this formula, one built by analogy in space group P-1, lies 56 meV per atom below the crystal."]}, "run_times": {"this_property": ["r²SCAN+SOC single point with band energies, 3 runs (16 atoms, 63 k-points): from 14 s (bands at 40 k-points) to 37 s (bands at 154 k-points) on 16 vCPUs (AMD EPYC), summing to 71 s.", "BoltzTraP2, band interpolation and Boltzmann transport (16 atoms, 7 bands, 238 irreducible k-points): 7 s on 4 vCPUs (AMD EPYC).", "BoltzTraP2, band interpolation and search for valleys (16 atoms, 7 bands, 238 irreducible k-points): 4 s on 4 vCPUs (AMD EPYC).", "Together these used 20 vCPU-minutes."]}}